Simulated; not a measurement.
{"formula": "Ni2PdSi2", "space_group": "C2/m", "property": "orbital make-up of the electronic states", "method": {"name": "r²SCAN, with Löwdin's projections of the states", "program": "our DFT code", "known_error": "In our tests on 61 crystals, our DFT code and VASP agreed within 0.05 eV on a centre and 1 point on a share nine times in ten, but another choice of orbitals often changes a share by 10 to 60% of itself, and typically moves a centre by 0.1 eV, or by 0.3 for an early metal's d and 0.7 for a metal's p."}, "notes": ["Our DFT code projects the states on free atoms' orbitals, made orthogonal by Löwdin's method, and our own script averages over energy, so counts and shares are approximate.", "A shell's centre is the mean energy of the middle 80% of its filled states, over all its element's atoms, and its marks are the means around their 10% and 90% points. Its count includes its share of the bonds, so a formally empty shell has one too.", "Energies are from the Fermi level, and states are counted down to −12 eV, or −17 for Si 3p. A shell may have gaps between its marks, so its centre is a mean and needn't be a level. Weight in a distant band can pull a mark far out, and the centre too.", "Densities of states are of both spins, and are converged to about 5%, except beside narrow peaks and in dips. Those at the Fermi level are averaged over about 0.1 eV, so beside a steep edge they take in its tail.", "The rest of the states lies in shells that aren't named, such as most elements' outer s, or in no orbital, as between the atoms. Most metals' empty p shells aren't projected on, so their neighbours' counts and shares take in part of that weight."], "values": {"filled_shells": {"Ni 3d": {"electrons_per_atom": 8.9, "centre_eV": -2.57, "lower_mark_eV": -4.7, "upper_mark_eV": -1.1}, "Pd 4d": {"electrons_per_atom": 9.3, "centre_eV": -3.98, "lower_mark_eV": -6.1, "upper_mark_eV": -1.8}, "Si 3p": {"electrons_per_atom": 2.9, "centre_eV": -4.95, "lower_mark_eV": -8.7, "upper_mark_eV": -1.4}}, "states_at_the_fermi_level_per_eV_per_atom": 0.28, "mean_states_per_eV_per_atom_in_ranges_from_the_fermi_level": {"−1.5 to 0 eV": 0.66, "−0.3 to 0 eV": 0.36, "0 to 0.3 eV": 0.25, "0 to 1.5 eV": 0.28}, "shares_at_the_fermi_level_percent": {"Ni 3d": 42, "Si 3p": 31, "Pd 4d": 12, "the rest": 15}, "states_at_the_fermi_level_per_eV_per_atom_of_its_element": {"Ni 3d": 0.3, "Pd 4d": 0.17, "Si 3p": 0.22}}, "structure": {"cell": {"a": 12.19, "b": 2.86, "c": 8.39, "beta": 123.6}, "sites": [["Ni", "4i", 0.0315, 0, 0.1837], ["Ni", "4i", 0.2515, 0, 0.6216], ["Pd", "4i", 0.3403, 0, 0.1952], ["Si", "4i", 0.3732, 0, 0.9385], ["Si", "4i", 0.4195, 0, 0.5532]], "relaxed_in": "r²SCAN", "starting_structure": "a calculated one from the Alexandria database"}, "ground_state": {"method": "r²SCAN", "program": "our DFT code", "energy_above_hull_meV_per_atom": 97, "magnetic_order": "none"}, "notes_on_the_results": {"notes": ["Within 1.5 eV of the Fermi level the density of states, per eV and atom and averaged over about 0.1 eV, is highest (1.46) at the lower end of that range. Within 1.5 eV of the Fermi level it is lowest (0.24) at +0.25 eV."]}, "run_times": {"this_property": ["Our DFT code, r²SCAN single point with density of states (10 atoms, 13×13×13 k-mesh, 24×24×24 k-mesh for the density of states): 3.8 min on 16 vCPUs (Intel Xeon)."]}}